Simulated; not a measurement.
{"step": "BH3* + Cl* → BH2* + HCl*", "covered_by": "Cl*, 4 in the cell, or 4.0 a nm²", "face": "Rh(111)", "about": "Part of a network of reactions for the thermal atomic layer deposition of Rh on itself. The slab was cut from the crystal at rev-vdW-DF2's lattice (a = 3.811 Å), and is 6.6 Å thick, with its lowest 50% of atoms held. In rev-vdW-DF2's tests of this slab with Cl, CO and an adatom, a finer k-mesh than the energies' moved an energy of adsorption by up to 0.01 eV (0.6%), a wider cell (where the site was the same) by 0.04 eV (2.1%), and more held layers by 0.06 eV (3.0%), where the percentages are of those energies' mean size. The clean slab has no moment in rev-vdW-DF2, but r²SCAN+rVV10 has a magnetic state that is 3 meV an atom lower, which isn't used.", "method": "Plane-wave PAW DFT in our DFT code. rev-vdW-DF2 made the structures and vibrations, from starts that learned potentials proposed, and r²SCAN+rVV10, optB88-vdW and RPBE are single points on those structures. optB88-vdW is close kin to rev-vdW-DF2, so their agreement shows little. RPBE has no dispersion, so it binds large fragments too weakly, to the slab and to each other. A star marks what is adsorbed. Energies are electronic, with no zero-point energy unless they say so. PET-MAD ran with D3 dispersion. The slab is Rh64, with its lowest 32 atoms held, in a cell of 1.01 nm² by 22.5 Å, with a dipole correction. Its k-mesh is 2×2 shifted for structures and 3×3 shifted for energies, which are extrapolated from a Gaussian smearing of 0.2 eV. Each energy had a search for lower electronic states. rev-vdW-DF2's also tested for a magnet, and the other methods have spin only where it found one. In a bond or a structure the slab's atoms are marked (s) and the layer's (l), and z is from the slab's highest atom under the layer alone. Atoms count as bonded within 1.22 times the sum of their covalent radii plus 0.1 Å, and hollows of different stacking aren't told apart. Wavenumbers are with the slab held still, so by the reduced mass the stretch of a bond to one of its atoms is too low, by up to about half where that atom is much the lighter. The layer is held still too, so the stretch of a heavy atom's bond to one of its light atoms can be several times too low. The layer's copies are spectators, and whatever the equation names is added to them. Every structure has that same count, which stay whole on the slab but are arranged anew, and its energy is taken against the layer alone, as its own search arranged it, which needn't be the lowest way. What is added can squeeze the spectators into the rest of a small cell, which can cost more than on a wide face at this coverage. Only a metal atom that is added, bare or in a complex, may bond to spectators, and not if one of its ligands is their like. Any other bond to one counts as another species, and so as another step. Whether such a layer would form, or last at a process's temperature, isn't tested here. Each reactant and product is at its lowest found, in a cell of its own with the whole layer.", "the_layer_alone_in_rev-vdW-DF2": {"copies_by_their_bonds": {"Cl to 3 Rh": 4}}, "search": "The learned potential PET-MAD began 18 scans and 40 guesses with the bonds half made, tried tops in 64 further arrangements of the spectators, and refined the lowest. DFT tried 3 of its lowest paths, and a lower one may exist. Moves between sites, of the spectators too, are taken to be faster than the step.", "known_errors": ["Against 15 barriers of small molecules on Ru, Rh, Ir and NiAl, derived from measurements (three are those of functionals that match molecular beams, one of them RPBE), the mean absolute error was 0.41 eV (46% of the mean size) in rev-vdW-DF2, 0.50 (55%) in r²SCAN+rVV10, 0.35 (39%) in optB88-vdW and 0.16 (18%) in RPBE. On average rev-vdW-DF2 put the 7 from the gas 0.56 eV (77%) too low, the 5 splittings on the surface 0.29 eV (31%) too low and the 3 recombinations 0.28 eV (22%) too high. In rev-vdW-DF2, 29 differences between them of over 0.2 eV (0.87 on average) were 58% off, and 86% had the right sign. So rev-vdW-DF2 missed our pass mark (0.2 eV and 25%, with differences under 50% off and 85% right in sign). RPBE met it. Trends between faces are barely tested. No measured case had a halogen, a precursor or a large ligand, or was on Mo or a silicide.", "That check is of clean faces. Among spectators only two values were checked, water's binding among O on Ru and CO's barrier to burning among O on Rh (with 0.44 of a layer, against the measured 0.5), and the mean absolute error was 0.18 eV (20% of the mean size) in rev-vdW-DF2, 0.33 (37%) in r²SCAN+rVV10, 0.18 (21%) in optB88-vdW and 0.27 (30%) in RPBE. These are too few for a pass.", "A lower arrangement may exist. A fragment that is no step's reactant has seldom had such a start.", "It found one for 1 of the 2 that had none.", "In 14 random cases with no spin in the narrower cells, VASP's r²SCAN+rVV10 gave the saddles' heights over their two ends within 0.008 eV of this program's on average (1.0% of their mean size), and 0.04 eV at worst."], "outcome": "On the lowest proposed path DFT couldn't converge this step's saddle, so the barrier is only an estimate, which may be too high or too low. The top is no stationary point: DFT relaxed it with its reacting coordinates held where PET-MAD's path was highest, and with springs on any other bond within the adsorbate that was about to part. ", "reaction_energy_eV": {"covered": {"rev-vdW-DF2": 0.99, "r²SCAN+rVV10": 1.09, "optB88-vdW": 0.94, "RPBE": 0.81, "range": "0.28 eV, 29% of their mean size (0.15 eV without RPBE)", "signs": "agree"}, "clean": {"rev-vdW-DF2": 1.4, "r²SCAN+rVV10": 1.62, "optB88-vdW": 1.3, "RPBE": 1.12}}, "in_rev-vdW-DF2": {"apart": {"BH3*": "B to 3 Rh; H to 1 Rh (×3)", "Cl*": "Cl to 3 Rh", "BH2*": "B to 3 Rh; H to 1 Rh", "HCl*": "Cl to 1 Rh"}, "at_the_top": {"bonds_to_the_slab_Å": {"B1–Rh(s)": [2.1, 2.11, 2.14], "H3–Rh(s)": [1.67], "Cl5–Rh(s)": [2.59]}, "own_bonds_Å": {"B1–H3": 1.39, "B1–H4": 1.21, "H2–Cl5": 1.34}, "bader_charge_e": 0.16, "bader_charges_e": {"B1": 0.9, "H2": 0.32, "H3": -0.27, "H4": -0.54, "Cl5": -0.25}, "work_function_eV": {"the_layer_alone": 5.21, "with_it": 5.06}, "wavenumbers_cm-1": "68 87 106 279 319 375 397 521 528 593 655 1246 1755 2363 2499", "to_the_nearest_spectators_Å": ["H2–Cl(l) 2.52", "B1–Cl(l) 3.38", "Cl5–Cl(l) 3.48"], "structure_Å": "B1 0.00 0.00 1.49; H2 -0.27 -3.34 2.56; H3 1.13 0.79 1.70; H4 -0.28 -0.26 2.64; Cl5 0.98 -3.80 2.60; Rh(s) -1.42 0.86 0.14; Rh(s) -0.07 -1.46 -0.01; Rh(s) 1.26 0.86 0.04; Rh(s) 1.24 -3.80 0.02; Cl(l) -2.70 -3.01 1.94; Cl(l) -2.89 1.70 1.92; Cl(l) 4.00 -2.24 1.85"}}, "notes": ["The clean face's top is no saddle.", "Where a top lies below the reactants or the products, the barrier is only the rise to the higher of those."], "doubts": ["Some of these results are doubtful; see the notes after them."], "notes_on_the_results": {"doubts": ["In rev-vdW-DF2 1 of 5 starts of HCl* didn't stay as they were. The lowest of those became Cl* + H*, 0.71 eV below the given state, which may be short-lived."]}, "run_times": ["a search for a fragment's layers with the learned potential PET-MAD (80 atoms): 1,320 s on 16 vCPUs (AMD EPYC).", "anneals by molecular dynamics, and relaxations with a learned potential, and not DFT (68 atoms): 90 s on one shared H100.", "relaxations with a learned potential, and not DFT (68 atoms): 1 s on one shared H100.", "rev-vdW-DF2 relaxation of a slab in our DFT code, 4 runs (68 atoms): 31 to 46 s each on 16 vCPUs (AMD EPYC).", "rev-vdW-DF2 single point on a slab in our DFT code, with a search for lower electronic states, 3 runs (68 to 73 atoms): 21 to 784 s each on 16 vCPUs (AMD EPYC, Intel Xeon).", "a search for a fragment's poses with the learned potential PET-MAD (68 atoms): 117 s on 16 vCPUs (AMD EPYC).", "a search for a step's saddles with the learned potential PET-MAD, 2 runs (69 to 73 atoms): 2,024 to 2,753 s each on 16 vCPUs (AMD EPYC, Intel Xeon).", "a search for a fragment's poses among spectators with the learned potential PET-MAD (72 atoms): 154 s on 16 vCPUs (AMD EPYC).", "rev-vdW-DF2 search for a saddle and its ends in our DFT code, with the learned potential PET-MAD choosing the steps (73 atoms): 8,154 s on 16 vCPUs (Intel Xeon).", "r²SCAN+rVV10 single point on a slab in our DFT code, with a search for lower electronic states, 2 runs (68 to 73 atoms): 103 to 164 s each on 16 vCPUs (AMD EPYC).", "optB88-vdW single point on a slab in our DFT code, with a search for lower electronic states, 2 runs (68 to 73 atoms): 36 to 77 s each on 16 vCPUs (AMD EPYC).", "RPBE single point on a slab in our DFT code, with a search for lower electronic states, 2 runs (68 to 73 atoms): 30 to 40 s each on 16 vCPUs (AMD EPYC).", "rev-vdW-DF2 force constants of an adsorbate by finite differences in our DFT code (73 atoms): 422 s on 16 vCPUs (AMD EPYC)."]}